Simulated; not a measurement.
{"formula": "Cu2O", "space_group": "Pn-3m", "property": "a dopant's or impurity's charge states, levels and formation energy", "of": {"defect": "interstitial As"}, "series": ["Guests between the atoms in Cu2O (Pn-3m)", "As between the atoms in different crystals"], "results": {"r²SCAN": {"method": {"name": "r²SCAN supercell at one k-point, searched from several starting structures in PBEsol, corrected for its size, and set against HSE06's band edges", "program": "VASP 6.6.1 for the supercells and the alignment of the band edges, and our DFT code for the host's permittivities, gap in HSE06 and competing phases, with our own scripts for the search, the relaxations and the size correction", "known_error": "As it's run here, against 10 measured levels of interstitials (all in Si or Ge), this method was 0.08 eV off on average, or 7% of the gap (18% at worst), where guessing mid-gap is 27% off. Any that it didn't find in the gap (2) count as at its edge. That passed our mark. The tests of the method as it's run here weren't blind: the calculation, and our rules for which values count, were refined after results on those cases had been seen, though nothing was fitted to them. Formation energies were checked only for 8 interstitial 3d metals in Si, and were 0.43 eV (16%) from measured ones on average, and mostly too low.", "formation_energies": "They are VASP's, and aren't shifted to our DFT code's, since no repeat in that code gave one. Only one of the host's elements is set by our DFT code's formation energy of the host. VASP's PAW files here are lighter, and on 247 binary compounds such files' formation energies differed from our DFT code's by 2% on average, but by up to 0.6 eV an ion in oxides."}, "values": {"stable_charges": null, "transition_levels": null, "formation_energy_with_fermi_level_at_valence_band_top_eV": null, "formation_energy_with_fermi_level_in_mid_gap_eV": null}}, "HSE06": {"method": {"name": "HSE06 supercell at one k-point, with the atoms relaxed from where r²SCAN left them after a search in PBEsol, and also from where the other hybrid did, and corrected for its size", "program": "Our DFT code, after the semilocal runs in VASP 6.6.1, with our own scripts for the search, the relaxations and the size correction", "known_error": "As it's run here, against 9 measured levels of interstitials (all in Si or Ge), this method was 0.13 eV off on average, or 12% of the gap (28% at worst), where guessing mid-gap is 26% off. Any that it didn't find in the gap (2) count as at its edge. That missed our pass mark, since it lacked over a fifth of the levels. It gave no value for 1 more. The tests of the method as it's run here weren't blind: the calculation, and our rules for which values count, were refined after results on those cases had been seen, though nothing was fitted to them."}, "values": {"stable_charges": null, "transition_levels": null}}, "DD-RSH-CAM": {"method": {"name": "DD-RSH-CAM supercell at one k-point, with the atoms relaxed from where r²SCAN left them after a search in PBEsol, and also from where the other hybrid did, and corrected for its size", "program": "Our DFT code, after the semilocal runs in VASP 6.6.1, with our own scripts for the search, the relaxations and the size correction", "known_error": "As it's run here, against 9 measured levels of interstitials (all in Si or Ge), this method was 0.23 eV off on average, or 20% of the gap (54% at worst), and mostly too high, where guessing mid-gap is 26% off. Any that it didn't find in the gap (2) count as at its edge. That missed our pass mark, since it lacked over a fifth of the levels. It gave no value for 1 more. The tests of the method as it's run here weren't blind: the calculation, and our rules for which values count, were refined after results on those cases had been seen, though nothing was fitted to them."}, "values": {"stable_charges": null, "transition_levels": null}}}, "explaining_quantities": {"about": "These are for the first supercell, and the charges that came out stable, except those whose energy is only an estimate. Each functional relaxes from the last one's structure, and stops once it's predicted to gain under 8 meV more (16 in r²SCAN, after its first step), so distances may be a few hundredths of an Å off its own minimum, or still the last one's. One k-point can split bonds that should be equal, by as much as 6% for a soft centre in a narrow gap, and so a splitting of that size doesn't show a real distortion. A guest's move off its site may be false too. Orbitals are Kohn–Sham ones at the supercell's one k-point, which misses the band edges, and count from that functional's own valence-band top with no correction for the cell's charge, so they aren't transition levels. The nearest atoms needn't all be bonded.", "host_band_edges_on_r²SCAN's_structure_with_the_mean_potentials_aligned": {"r²SCAN": {"valence_band_top_eV": 0.0, "conduction_band_bottom_eV": 0.79}, "HSE06": {"valence_band_top_eV": -0.82, "conduction_band_bottom_eV": 1.21}}, "r²SCAN": {"moments_and_shares": "within VASP's atomic spheres", "by_charge": {"+3": {"is_settled": false, "nearest_atoms_Å": {"O": [2.38, 2.38], "Cu": [2.4, 2.4, 2.41, 2.41, 2.41, 2.42]}, "largest_move_of_a_host_atom_Å": 0.55, "the_cell's_moment_μB": 0, "highest_filled_orbital": {"percent_on_the_guest": 0}, "lowest_empty_orbital": {"eV": 0.17, "percent_on_the_guest": 14}}, "+2": {"is_settled": false, "nearest_atoms_Å": {"Cu": [2.4, 2.4, 2.41, 2.41, 2.42, 2.42], "O": [2.45, 2.45]}, "largest_move_of_a_host_atom_Å": 0.61, "the_cell's_moment_μB": 1, "moment_on_the_guest_μB": 0.15, "highest_filled_orbital": {"eV": 0.15, "percent_on_the_guest": 14}, "lowest_empty_orbital": {"eV": 0.33, "percent_on_the_guest": 14}}, "+1": {"is_settled": false, "nearest_atoms_Å": {"O": [1.91], "Cu": [2.18, 2.18, 2.3]}, "largest_move_of_a_host_atom_Å": 1.63, "the_cell's_moment_μB": 0, "highest_filled_orbital": {"eV": -0.16, "percent_on_the_guest": 1}, "lowest_empty_orbital": {"eV": 0.25, "percent_on_the_guest": 7}}, "0": {"is_settled": false, "nearest_atoms_Å": {"Cu": [2.3, 2.33, 2.4, 2.41, 2.49, 2.72, 2.84]}, "largest_move_of_a_host_atom_Å": 1.61, "the_cell's_moment_μB": 1, "moment_on_the_guest_μB": 0.1, "highest_filled_orbital": {"eV": 0.03, "percent_on_the_guest": 8}, "lowest_empty_orbital": {"eV": 0.31, "percent_on_the_guest": 8}}, "-1": {"is_settled": false, "nearest_atoms_Å": {"Cu": [2.28, 2.31, 2.39, 2.4, 2.5, 2.81, 2.83]}, "largest_move_of_a_host_atom_Å": 1.67, "the_cell's_moment_μB": 0, "highest_filled_orbital": {"eV": 0.33, "percent_on_the_guest": 8}, "lowest_empty_orbital": {"eV": 0.71, "percent_on_the_guest": 13}}}}, "HSE06": {"moments_and_shares": "Hirshfeld's and Voronoi's, in our DFT code", "by_charge": {"+1": {"is_settled": false, "nearest_atoms_Å": {"O": [1.8], "Cu": [2.19, 2.2, 2.38]}, "largest_move_of_a_host_atom_Å": 1.45, "the_cell's_moment_μB": 0, "highest_filled_orbital": {"percent_on_the_guest": 0}, "lowest_empty_orbital": {"eV": 0.95, "percent_on_the_guest": 20}}, "-1": {"is_settled": false, "nearest_atoms_Å": {"O": [1.84], "Cu": [2.23, 2.24, 2.37]}, "largest_move_of_a_host_atom_Å": 1.15, "the_cell's_moment_μB": 0, "highest_filled_orbital": {"eV": 0.55, "percent_on_the_guest": 19}, "lowest_empty_orbital": {"eV": 2.56, "percent_on_the_guest": 3}}}}, "DD-RSH-CAM": {"moments_and_shares": "Hirshfeld's and Voronoi's, in our DFT code", "by_charge": {"+2": {"is_settled": false, "nearest_atoms_Å": {"Cu": [2.33, 2.38, 2.38, 2.39, 2.42, 2.52], "O": [2.6, 2.63]}, "largest_move_of_a_host_atom_Å": 0.79, "the_cell's_moment_μB": 1, "moment_on_the_guest_μB": 0.12, "highest_filled_orbital": {"eV": 0.96, "percent_on_the_guest": 20}, "lowest_empty_orbital": {"eV": 3.13, "percent_on_the_guest": 7}}, "0": {"is_settled": false, "nearest_atoms_Å": {"Cu": [2.3, 2.36, 2.43, 2.5, 2.53, 2.56, 2.85]}, "largest_move_of_a_host_atom_Å": 1.64, "the_cell's_moment_μB": 1, "moment_on_the_guest_μB": -0.01, "highest_filled_orbital": {"eV": 1.19, "percent_on_the_guest": 12}, "lowest_empty_orbital": {"eV": 2.93, "percent_on_the_guest": 8}}, "-1": {"is_settled": false, "nearest_atoms_Å": {"O": [1.82], "Cu": [2.24, 2.24, 2.42]}, "largest_move_of_a_host_atom_Å": 1.18, "the_cell's_moment_μB": 0, "highest_filled_orbital": {"eV": 0.79, "percent_on_the_guest": 24}, "lowest_empty_orbital": {"eV": 2.99, "percent_on_the_guest": 3}}}}}, "structure": {"host": {"relaxed_in": "r²SCAN", "relaxed_by": "our DFT code", "origin_choice": 2, "cell": {"a": 4.247}, "sites": [["Cu", "4b", 0, 0, 0], ["O", "2a", 0.25, 0.25, 0.25]], "starting_structure": "a measured one from the Crystallography Open Database"}, "defect_in_r²SCAN": {"supercell_vectors_Å": [[0.0, -4.247, -8.493], [-8.493, 0.0, 4.247], [-4.247, 8.493, 0.0]], "the_16_nearest_atoms_from_the_guest_by_charge_Å": {"+3, not settled": [["O", -1.38, 1.33, -1.41], ["O", 1.41, -1.31, 1.41], ["Cu", 0.25, -2.37, 0.3], ["Cu", -0.21, 2.38, -0.3], ["Cu", 0.24, -0.15, 2.39], ["Cu", -0.22, 0.17, -2.39], ["Cu", -2.39, 0.2, -0.23], ["Cu", 2.41, -0.17, 0.24], ["O", -1.01, -3.02, -0.91], ["O", 1.05, 3.01, 0.92], ["O", 3.08, 0.99, -1.05], ["O", -3.09, -0.93, 1.06], ["O", 1.0, -1.04, -3.1], ["O", -0.99, 1.04, 3.11], ["Cu", -2.14, -2.07, -2.04], ["Cu", -2.09, -2.09, 2.1]], "+2, not settled": [["Cu", 0.28, -2.36, 0.31], ["Cu", -0.23, 2.37, -0.31], ["Cu", 0.28, -0.15, 2.39], ["Cu", -0.26, 0.18, -2.39], ["Cu", -2.39, 0.23, -0.24], ["Cu", 2.4, -0.2, 0.23], ["O", 1.44, -1.34, 1.46], ["O", -1.4, 1.38, -1.46], ["O", -0.99, -3.0, -0.91], ["O", 1.04, 3.01, 0.91], ["O", -3.09, -0.93, 1.06], ["O", 0.98, -1.02, -3.09], ["O", -0.96, 1.05, 3.09], ["O", 3.09, 0.98, -1.06], ["Cu", -2.14, -2.06, -2.03], ["Cu", 2.12, -2.07, -2.08]], "+1, not settled": [["O", 1.9, -0.14, 0.19], ["Cu", -0.69, -1.04, -1.79], ["Cu", -0.75, 1.76, 1.05], ["Cu", 1.1, -1.68, 1.11], ["Cu", 1.92, 1.06, -1.21], ["Cu", -0.72, -1.05, 2.77], ["Cu", -3.0, -0.89, 0.87], ["Cu", -0.94, -3.08, 0.75], ["Cu", -2.85, 1.22, -1.3], ["O", -1.97, -2.04, 1.85], ["Cu", 1.52, 1.24, 2.92], ["Cu", -0.79, 3.25, -1.25], ["Cu", -0.7, 1.14, -3.34], ["Cu", 1.29, -3.15, -1.28], ["Cu", 1.44, 3.24, 0.87], ["Cu", 1.5, -1.01, -3.27]], "0, not settled": [["Cu", -2.3, -0.17, -0.04], ["Cu", 1.31, -0.58, 1.83], ["Cu", 1.15, 1.9, 0.91], ["Cu", -1.03, -1.52, 1.56], ["Cu", 1.1, -0.61, -2.15], ["Cu", 1.14, -2.46, 0.11], ["Cu", -1.14, 1.64, -2.02], ["O", 0.73, 1.15, 2.56], ["O", 2.31, -1.61, -1.11], ["O", -2.32, -1.59, -1.46], ["O", 0.0, 0.6, -3.11], ["O", 1.85, 2.7, -0.63], ["Cu", 3.3, -0.52, 0.06], ["Cu", -0.94, 1.9, 2.62], ["O", -0.14, -3.31, 1.19], ["Cu", -1.0, -2.53, -2.28]], "-1, not settled": [["Cu", -2.28, -0.17, -0.08], ["Cu", 1.31, -0.6, 1.81], ["Cu", -1.02, -1.52, 1.54], ["Cu", 1.17, 1.89, 0.91], ["Cu", 1.12, -0.62, -2.15], ["Cu", 1.17, -2.56, 0.1], ["Cu", -1.13, 1.58, -2.05], ["O", 0.79, 1.17, 2.58], ["O", 2.34, -1.65, -1.12], ["O", -2.29, -1.62, -1.49], ["O", 0.04, 0.57, -3.15], ["O", 1.87, 2.68, -0.64], ["Cu", -0.91, 1.86, 2.62], ["Cu", 3.33, -0.56, 0.03], ["O", -0.16, -3.36, 1.2], ["Cu", -0.96, -2.56, -2.3]]}}}, "notes": {"on all the methods": ["Charges from +3 to −3 were calculated, in a supercell of 54 atoms whose images lie 9.5 Å apart. There, at one mean-value k-point, away from Γ, VASP relaxed 27 defect structures with PBEsol, and then, with r²SCAN, the best at each charge that the defect held. A relaxation stops, often at its first step in the second functional, once it is predicted to gain under 4 meV more in the first or 8 meV in the second (16 after its first step), and that gain is counted. One that runs out of steps may have up to 50 meV left. The size correction (after Kumagai and Oba) uses a static permittivity of 9.2.", "Only its likeliest places were calculated, so a lower one may have been missed.", "A guest that takes a host atom's site, and leaves that atom between the others, can count as this defect too, but the search often misses such forms. The values aren't compared with those of the two as separate defects, which may cost less.", "Only the nearest neighbours are listed, so longer bonds may be left out.", "Every value leaves out spin–orbit coupling, which in r²SCAN narrows the host's gap by 0.09 eV (11%).", "The host was relaxed with its symmetry kept. On a coarser k-mesh that both codes took, VASP's gap with the supercell's PAW files differs from our DFT code's in HSE06 by +0.007 eV (+0.4%), and in DD-RSH-CAM by +0.018 eV (+0.8%).", "DD-RSH-CAM's share of exact exchange comes from the electronic permittivity in r²SCAN, and wasn't made self-consistent. Fitted to the screening in the random-phase approximation on r²SCAN's bands, its inverse range is 1.37 Å⁻¹.", "The search can miss a lower structure. In the quickest 59 settled defects of a random sample, twelve further random starting structures at each charge that they held lowered the least energy at some Fermi level by over 0.1 eV in 8, in r²SCAN's first supercell, and by up to 1.3 eV (26% of that gap). This record's search had no such random structures.", "To scale any error here, 0.1 eV is 4.9% of this crystal's gap in HSE06. The tests and other runs of ours that the methods' notes cite mostly used earlier builds of the programs."], "on r²SCAN": ["The band edges are HSE06's, by our DFT code, 2.0 eV apart, with the top placed by VASP. Aligned by the mean electrostatic potential, HSE06's valence-band top lies 0.82 eV below r²SCAN's, and its conduction-band bottom 0.42 eV above r²SCAN's, whose gap is 0.79 eV with the supercell's settings. Unless it is said below, a deep level stays put while those edges move, so its depth changes by that edge's shift.", "The defect's levels aren't settled, since at a charge of −3 a rearrangement reached the far half of the cell. Started from the same rearrangement, the perfect supercell gains nothing that matters in PBEsol, so the rearrangement is the defect's own, and reaches too far for this cell.", "The study goes on without counting those runs of the defect, so none of the numbers below is settled. That leaves no calculated state at a charge of −3, though one there may be stable. It may lie far lower, so any formation energy below may be far too high, and any charge beyond those that were calculated is a guess. As the Fermi level rises through the gap, the defect's charge goes from +3 to +2, then +1, then 0, then −1. (+3/+2) lies 0.13 eV above the valence-band top and 1.91 eV below the conduction-band bottom. (+2/+1) lies 0.44 eV above the valence-band top and 1.59 eV below the conduction-band bottom. (+1/0) lies 0.76 eV above the valence-band top and 1.27 eV below the conduction-band bottom. (0/−1) lies 1.33 eV above the valence-band top and 0.70 eV below the conduction-band bottom.", "At a charge of −1, it has 5 Cu at 2.28 to 2.50 Å, and one O atom has moved 1.7 Å away from it. At a charge of 0, with one unpaired electron and 46% of the atoms' spin on three Cu and one As, it has 6 Cu at 2.30 to 2.72 Å, and one O atom has moved 1.6 Å away from it. At a charge of +1, it has 1 O at 1.91 Å and 3 Cu at 2.18 to 2.30 Å, and one O atom has moved 1.6 Å away from it. At a charge of +2, with one unpaired electron and 48% of the atoms' spin on one As and two Cu, it has 6 Cu at 2.41 Å and 2 O at 2.45 Å. At a charge of +3, it has 2 O at 2.38 Å and 6 Cu at 2.41 Å.", "These energies put the crystal 34 meV per atom above its competing phases of other formulas, so it is taken as level with them, which narrows the chemical potentials' range or fixes them.", "At a charge of +1 the defect can capture an electron from the conduction-band bottom, which frees 1.27 eV. Its luminescence isn't settled, since too much of its relaxation depends on how the final state lies in the supercell. The atoms then move, by 21.0 amu^½ Å in mass-weighted distance. Any error in HSE06's gap passes into these energies. The two charges' structures weren't found in matching places and orientations, and copies that are alike in the crystal can differ in energy in this supercell at its one k-point. So the final state was relaxed again from its copy nearest the initial structure, and ended 0.24 eV higher.", "At a charge of −1 and −3 at least one starting structure didn't settle, or moved atoms too far out for this cell, and is left out. The spin isn't settled, since with two unpaired electrons the charge of +1 lies only about 0.07 eV higher than with none. That near the valence-band top, and at so high a charge, (+3/+2) may not lie in the gap at all, given the error of the correction for the cell's size. The search stops at a charge of +3, though the defect may have more electrons to lose. So a level may be missing, and the formation energy too high where the Fermi level is low.", "These further numbers aren't settled. A state at a charge of −3 isn't counted, since a rearrangement reached the far half of the cell. If it is counted, then by r²SCAN's own states, at +3, +2, +1, 0, −1, −2 and −3, the uncounted state at a charge of −3 misses being stable by 1.04 eV. A carrier in a wide orbital is counted from its band edge there, and moves with it from r²SCAN to HSE06. The energy of so spread an electron depends on the cell. At its one k-point, the perfect crystal's lowest empty level lies 0.35 eV above the conduction-band bottom.", "The chemical potentials rest on energies at 0 K in r²SCAN, by our DFT code, of the elements, the host and any competing phases, each relaxed within its symmetry and searched for lower magnetic states in small cells. Those phases were picked from lists of known and predicted crystals by earlier calculations and learned potentials' estimates, so one may have been missed. Unmeasured cells that seem to be only the host with a little of the guest weren't counted.", "At a charge of +1 it has in effect taken one O's site in the first supercell, so the atom without a site is the host's."], "on HSE06": ["The defect's levels aren't settled, since at a charge of −3 a rearrangement reached the far half of the cell. Started from the same rearrangement, the perfect supercell gains nothing that matters in PBEsol, so the rearrangement is the defect's own, and reaches too far for this cell. The study goes on without counting those runs of the defect, so none of the numbers below is settled. That leaves no calculated state at a charge of −3, though one there may be stable. It may lie far lower, so any formation energy below may be far too high, and any charge beyond those that were calculated is a guess.", "Our DFT code then relaxed the perfect cell and ten of the defect's structures in HSE06, on the same lattice. The perfect cell's atoms moved by up to 0.01 Å, which gained 0.01 eV, and the defect's structures were given the same moves beforehand. The valence-band top is the perfect cell's highest level, moved by HSE06's step from its k-point to the true top, and the gap of 2.0 eV is HSE06's by our DFT code.", "At each structure's end our DFT code searched for a lower electronic state, with the net spin free. The atoms were held in that search, so it can miss a state that is lower only once they have moved. For the states that count it found none more than 0.03 eV lower.", "At a charge of −1 the defect was also relaxed from the structure and spin that it has in DD-RSH-CAM, which gave the state that counts, whose gain on relaxing is from there.", "As the Fermi level rises through the gap, the defect's charge goes from +1 to −1. (+1/−1) lies 0.89 eV above the valence-band top and 1.14 eV below the conduction-band bottom. It takes more than one electron at once (negative U), and there the charge 0 lies 0.38 eV higher.", "Counting from the valence-band top, the study from r²SCAN's energies, in the same gap, has (+3/+2) at 0.13 eV; (+2/+1) at 0.44 eV; (+1/0) at 0.76 eV; (0/−1) at 1.33 eV.", "At a charge of −1, it has 1 O at 1.84 Å and 2 Cu at 2.23 Å, and one O atom has moved 1.2 Å away from it. At a charge of +1, it has 1 O at 1.80 Å and 1 Cu at 2.19 Å, and one O atom has moved 1.4 Å away from it.", "The defect's own relaxation in HSE06 gained 0.20 eV at +3, 0.15 eV at +2, 0.19 eV at +1, 0.15 eV at 0, 0.09 eV at −1 and 0.17 eV at −2.", "At a charge of 0 the defect can capture a hole from the valence-band top, which frees 1.27 eV. Its luminescence isn't settled, since in one parabola the forces would account for under half of the relaxation within the cell (as where a bond forms or breaks, or more rarely where one k-point sets the two states' unlike orientations apart in energy). The atoms then move, by 19.0 amu^½ Å in mass-weighted distance. Any error in HSE06's gap passes into these energies. This capture is at the level (+1/0), 1.27 eV above the valence-band top and 0.76 eV below the conduction-band bottom. That isn't among the levels above, since the state at a charge of 0 misses being stable by 0.38 eV where it comes nearest. In that state, with one unpaired electron and 60% of the atoms' spin on four Cu and one As, it has 6 Cu at 2.30 to 2.65 Å and 1 O at 2.72 Å, and one O atom has moved 1.5 Å away from it.", "At a charge of −1 and −3 at least one starting structure didn't settle, or moved atoms too far out for this cell, and is left out.", "These further numbers aren't settled. A state at a charge of −3 isn't counted, since a rearrangement reached the far half of the cell before the hybrid's own relaxation. If it is counted, then by HSE06's own states, at +3, +2, +1, 0, −1, −2 and −3, the uncounted state at a charge of −3 misses being stable by 0.42 eV."], "on DD-RSH-CAM": ["The defect's levels aren't settled, since at a charge of −3 a rearrangement reached the far half of the cell. Started from the same rearrangement, the perfect supercell gains nothing that matters in PBEsol, so the rearrangement is the defect's own, and reaches too far for this cell. The study goes on without counting those runs of the defect, so none of the numbers below is settled. That leaves no calculated state at a charge of −3, though one there may be stable. It may lie far lower, so any formation energy below may be far too high, and any charge beyond those that were calculated is a guess.", "Our DFT code then relaxed the perfect cell and twelve of the defect's structures in DD-RSH-CAM, on the same lattice. The perfect cell's atoms moved by up to 0.01 Å, which gained 0.01 eV, and the defect's structures were given the same moves beforehand. The valence-band top is the perfect cell's highest level, moved by DD-RSH-CAM's step from its k-point to the true top, and the gap of 2.3 eV is DD-RSH-CAM's by our DFT code. DD-RSH-CAM's share of exact exchange falls from 100% at short range to 12% at long range, which is the inverse of the crystal's electronic permittivity, and is half way between at 0.3 Å. In our tests DD-RSH-CAM gives Cu₂O its measured gap, but makes those of CuCl, CuBr and CuI 0.5 to 0.8 eV too wide.", "At each structure's end our DFT code searched for a lower electronic state, with the net spin held, since that search didn't finish in the perfect cell. The atoms were held in that search, so it can miss a state that is lower only once they have moved. For the states that count it found none more than 0.03 eV lower.", "At a charge of +2 the defect was also relaxed from the structure and spin that it has in HSE06, which gave no clearly lower state that it holds tightly. At a charge of 0 the defect was also relaxed from the structure and spin that it has in HSE06, which gave no clearly lower state that it holds tightly. At a charge of −1 the defect was also relaxed from the structure and spin that it has in HSE06, which gave no clearly lower state that it holds tightly.", "As the Fermi level rises through the gap, the defect's charge goes from +2 to 0, then −1. (+2/0) lies 1.40 eV above the valence-band top and 0.94 eV below the conduction-band bottom. It takes more than one electron at once (negative U), and there the charge +1 lies 0.40 eV higher. (0/−1) lies 2.24 eV above the valence-band top and 0.10 eV below the conduction-band bottom.", "Counting from the valence-band top, the study from r²SCAN's energies, in HSE06's gap of 2.0 eV, has (+3/+2) at 0.13 eV; (+2/+1) at 0.44 eV; (+1/0) at 0.76 eV; (0/−1) at 1.33 eV. That puts (+3/+2) 1.91 eV, (+2/+1) 1.59 eV, (+1/0) 1.27 eV and (0/−1) 0.70 eV below HSE06's conduction-band bottom.", "At a charge of −1, it has 1 O at 1.82 Å, and one O atom has moved 1.2 Å away from it. At a charge of 0, with one unpaired electron and 47% of the atoms' spin on five Cu, it has 6 Cu at 2.30 to 2.56 Å, and one O atom has moved 1.6 Å away from it. At a charge of +2, with one unpaired electron and 47% of the atoms' spin on eight Cu, it has 6 Cu at 2.33 to 2.52 Å and 2 O at 2.60 to 2.63 Å, and 4 O atoms have moved 0.7 to 0.8 Å off their sites.", "The defect's own relaxation in DD-RSH-CAM gained 0.47 eV at +3, 0.48 eV at +2, 0.19 eV at +1, 0.46 eV at 0, 1.35 eV at −1 and 0.38 eV at −2.", "At a charge of +1 the defect can capture an electron from the conduction-band bottom, which frees 1.35 eV. Its luminescence isn't settled, since in one parabola the forces would account for under half of the relaxation within the cell (as where a bond forms or breaks, or more rarely where one k-point sets the two states' unlike orientations apart in energy). The atoms then move, by 21.9 amu^½ Å in mass-weighted distance. Any error in DD-RSH-CAM's gap passes into these energies. This capture is at the level (+1/0), 0.99 eV above the valence-band top and 1.35 eV below the conduction-band bottom. That isn't among the levels above, since the state at a charge of +1 misses being stable by 0.40 eV where it comes nearest. In that state, with two unpaired electrons and 45% of the atoms' spin on seven Cu and one As, it has 6 Cu at 2.38 to 2.45 Å and 2 O at 2.64 Å, and 4 O atoms have moved 0.7 to 0.8 Å off their sites.", "At a charge of −1 and −3 at least one starting structure didn't settle, or moved atoms too far out for this cell, and is left out. ", "These further numbers aren't settled. A state at a charge of −3 isn't counted, since a rearrangement reached the far half of the cell before the hybrid's own relaxation. If it is counted, then by DD-RSH-CAM's own states, at +3, +2, +1, 0, −1, −2 and −3, the uncounted state at a charge of −3 misses being stable by 0.81 eV."]}, "run_times": ["HSE06 single point, with a search for lower states, in our DFT code, 2 runs (54 to 55 atoms): 141 to 329 s each on 8 vCPUs (AMD EPYC).", "HSE06 relaxation, with a search for lower states, in our DFT code, 13 runs (54 to 55 atoms): 165 to 8,055 s each on 8 vCPUs (AMD EPYC, Intel Xeon).", "HSE06 band edges of the host in our DFT code (6 atoms): 7 s on 16 vCPUs (AMD EPYC).", "DD-RSH-CAM single point, with a search for lower states, in our DFT code, 2 runs (54 to 55 atoms): 1,434 to 2,139 s each on 8 vCPUs (AMD EPYC).", "DD-RSH-CAM relaxation, with a search for lower states, in our DFT code, 15 runs (54 to 55 atoms): 234 to 4,861 s each on 8 vCPUs (AMD EPYC, Intel Xeon).", "DD-RSH-CAM band edges of the host in our DFT code (6 atoms): 8 s on 16 vCPUs (AMD EPYC)."]}